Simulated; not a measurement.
{"formula": "Sr3Ga3SbSi2O14", "space_group": "P321", "property": "elastic stiffness", "method": {"name": "r²SCAN, from the stresses under strains of about 1% with the atoms relaxed, at 0 K", "program": "dft", "known_error": "In our tests of r²SCAN on semiconductors and insulators without moments, the bulk modulus was typically 6% from the measured one (167 crystals), and the shear modulus 4%, mostly too high (57)."}, "notes": ["The constants are the independent ones, in Voigt's notation, with x along a and y in the plane of a and b.", "The first three moduli are a polycrystal's, as Hill's means of Reuss's and Voigt's bounds, and they give the sound speeds and the Debye temperature. The hydrostatic bulk modulus is a single crystal's, in the limit of zero pressure. The minimum conductivity is Cahill's estimate of what vibrations alone would carry in the same solid fully disordered, at high temperature, and isn't the crystal's.", "An elastically stable crystal can still have unstable vibrations.", "The values leave out spin–orbit coupling.", "The remaining notes are on the crystal's structure and ground state.", "The gap in r²SCAN is typically 20 to 30% too narrow, by our tests."], "structure": {"cell": {"a": 8.286, "c": 5.091}, "sites": [["Sr", "3e", 0.4324, 0, 0], ["Ga", "3f", 0.7493, 0, 0.5], ["Sb", "1a", 0, 0, 0], ["Si", "2d", "1/3", "2/3", 0.4674], ["O", "2d", "1/3", "2/3", 0.7812], ["O", "6g", 0.094, 0.2223, 0.7711], ["O", "6g", 0.1681, 0.6952, 0.3348]], "relaxed_in": "r²SCAN", "starting_structure": "a calculated one from the Materials Cloud three-dimensional crystals database, as copied in the data set Massive Atomic Diversity"}, "values": {"bulk_modulus_GPa": 111, "shear_modulus_GPa": 50.5, "young_modulus_GPa": 131, "poisson_ratio": 0.3, "elastically_stable": true, "elastic_constants_GPa": {"C11": 163, "C12": 75.3, "C13": 80.2, "C33": 210, "C44": 55.6, "C14": -4.3}, "density_g_per_cm3": 4.79, "hydrostatic_bulk_modulus_GPa": 110, "bulk_modulus_bounds_GPa": [110, 112], "shear_modulus_bounds_GPa": [49.9, 51.0], "universal_anisotropy_index": 0.13, "bulk_over_shear_modulus": 2.2, "young_moduli_along_x_y_z_GPa": [117, 117, 156], "linear_compressibilities_along_x_y_z_per_TPa": [3.49, 3.49, 2.1], "longitudinal_sound_speed_km_per_s": 6.1, "transverse_sound_speed_km_per_s": 3.24, "mean_sound_speed_km_per_s": 3.62, "debye_temperature_K": 457, "minimum_lattice_thermal_conductivity_W_per_m_K": 1.3}, "ground_state": {"method": "r²SCAN", "program": "dft", "energy_above_hull_meV_per_atom": 0, "magnetic_order": "none"}, "run_times": {"this_property": ["r²SCAN relaxation in a fixed cell for the elastic constants, 5 runs (23 atoms, 72 k-points): from 14 s (2 steps) to 42 s (6 steps) on 16 vCPUs (AMD EPYC), summing to 2.5 min."]}}